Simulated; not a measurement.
{"formula": "La2Zr2O7", "space_group": "Fd-3m", "property": "Seebeck coefficient against doping and temperature", "of": {"carriers": "holes"}, "method": {"name": "Boltzmann equation at a constant relaxation time, on r²SCAN's bands with spin–orbit coupling", "program": "The DFT code and BoltzTraP2 26.3.1", "known_error": "In our only tests with gaps over 1 eV in r²SCAN, on three oxides and TiCoSb, whose gaps reach 2.2 eV, it fell short of all 14 measured coefficients, typically by a third."}, "notes": ["BoltzTraP2 interpolated the bands from 27 k-points that symmetry leaves distinct, and misses further points near the edges by about 4 meV.", "Each mass is that of one parabolic band with as many holes and the same conductivity or Seebeck coefficient.", "While one sign of carrier conducts, the coefficient depends on how the relaxation time changes with energy, and not on its length. The second set of values has scattering in proportion to the density of states, which in doped crystals missed measurements by more, nearly always falling short, and sometimes had the wrong sign.", "Doping only moves the Fermi level in the static crystal's bands, which is crude at 10²¹ per cm³. Phonon drag and polarons are left out, and whether the crystal can be so doped or so heated isn't calculated.", "The remaining notes are on the crystal's structure and ground state.", "The gap in r²SCAN is typically 20 to 30% too narrow, by our tests."], "caution": "Some of these results are doubtful; see the notes after them.", "values": {"net_doping_per_cm3": [1e+18, 1e+19, 1e+20, 1e+21], "seebeck_coefficient_microvolt_per_K": {"300 K": [706, 509, 318, 148], "600 K": [789, 590, 392, 197], "900 K": [822, 624, 425, 227]}, "seebeck_coefficient_with_scattering_by_density_of_states_microvolt_per_K": {"300 K": [559, 362, 176, 58], "600 K": [704, 506, 310, 134], "900 K": [768, 570, 373, 182]}, "conductivity_over_relaxation_time_1e18_per_ohm_m_s": {"300 K": [0.015, 0.14, 1.4, 12], "600 K": [0.0088, 0.087, 0.86, 7.8], "900 K": [0.0061, 0.061, 0.6, 5.6]}, "fermi_level_below_the_valence_band_top_eV": {"300 K": [-0.13, -0.07, -0.01, 0.06], "600 K": [-0.35, -0.23, -0.11, 0.01], "900 K": [-0.59, -0.41, -0.23, -0.05]}, "conductivity_mass_in_electron_masses": {"300 K": [1.9, 2.0, 2.0, 2.4], "600 K": [3.2, 3.2, 3.3, 3.6], "900 K": [4.6, 4.6, 4.7, 5.1]}, "seebeck_mass_in_electron_masses": {"300 K": [5.2, 5.2, 5.5, 6.0], "600 K": [4.9, 4.9, 4.9, 4.7], "900 K": [4.2, 4.2, 4.2, 4.0]}, "highest_power_factor_over_relaxation_time_1e10_W_per_m_K2_s": {"300 K": 26, "600 K": 30, "900 K": 29}, "doping_at_that_power_factor_per_cm3": {"300 K": 8e+20, "600 K": 1e+21, "900 K": 1e+21}, "seebeck_coefficient_at_that_power_factor_microvolt_per_K": {"300 K": 164, "600 K": 197, "900 K": 227}, "gap_of_these_bands_eV": 4.53}, "structure": {"origin_choice": 2, "cell": {"a": 10.814}, "sites": [["La", "16c", 0, 0, 0], ["Zr", "16d", 0.5, 0.5, 0.5], ["O", "8a", 0.125, 0.125, 0.125], ["O", "48f", 0.4184, 0.125, 0.125]], "relaxed_in": "r²SCAN", "starting_structure": "a measured one from the Crystallography Open Database"}, "ground_state": {"method": "r²SCAN", "program": "dft", "energy_above_hull_meV_per_atom": 0, "magnetic_order": "none"}, "notes_on_the_results": {"notes": ["The bands have a gap of 4.53 eV, against a gap of 4.56 eV without spin–orbit coupling. r²SCAN puts empty f bands too low and filled ones too high, so these results would be unreliable if the narrow f bands of La lay near a band edge, which this calculation doesn't tell.", "Within 0.3 eV of their top, the valence bands have maxima at Γ (one valley, shared by 2 bands), at X (3 valleys, shared by 2 bands, 0.04 eV lower), at Γ (one valley, 0.08 eV lower) and at L (4 valleys, 0.17 eV lower). Valleys with a barrier of under 15 meV between them count as one.", "The highest power factor is sought among the dopings of 10¹⁷ to 10²¹ per cm³ that give the coefficient the carriers' own sign, and leave the Fermi level within 0.5 eV of the gap. At 600 and 900 K it is still rising at one of those limits.", "The remaining notes are on the crystal's structure and ground state.", "Learned potentials relaxed some other structures of this formula and put them higher, and DFT didn't calculate them, so one may still be lower."]}, "run_times": {"this_property": ["r²SCAN+SOC single point with band energies, 3 runs (22 atoms, 3×3×3 k-mesh): from 19 s (bands at 2 k-points) to 1.8 min (bands at 35 k-points) on 16 vCPUs, summing to 3.2 min.", "BoltzTraP2, band interpolation and Boltzmann transport (22 atoms, 34 bands, 27 irreducible k-points): 9 s on 4 vCPUs (AMD EPYC).", "BoltzTraP2, band interpolation and search for valleys (22 atoms, 34 bands, 27 irreducible k-points): 3 s on 4 vCPUs (AMD EPYC).", "Together these used 52 vCPU-minutes."]}}